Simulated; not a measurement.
{"formula": "Y4Bi3Te", "space_group": "I4/mmm", "property": "electric field gradients and quadrupole couplings", "method": {"name": "r²SCAN+rVV10", "program": "dft", "known_error": "In our tests on 74 crystals, 83 quadrupole couplings of various elements lay typically 10% from the measured ones, and within 25% four times in five, though small ones can be far off."}, "notes": ["The gradients are for atoms at rest. Vzz is the tensor's principal value of largest size. A coupling is the size of eQVzz/h, for the isotope's tabulated quadrupole moment Q (Stone, IAEA, INDC(NDS)-0833, 2021, and for Bi arXiv:2503.19488). A site's number counts its element's sites in the structure's order. The gradients are calculated with harder PAW data than usual, which can change the gradients at elements other than Bi by about a tenth.", "Spin–orbit coupling is left out, which can move the gradients at and beside Bi and Te. In our tests it moved some heavy elements' by next to nothing, and Bi's in Bi₂Se₃ by over half."], "caution": "Some of these results are doubtful; see the notes after them.", "structure": {"cell": {"a": 6.257, "c": 12.502}, "sites": [["Y", "4c", 0, 0.5, 0], ["Y", "4e", 0, 0, 0.2481], ["Bi", "2a", 0, 0, 0], ["Bi", "4d", 0, 0.5, 0.25], ["Te", "2b", 0, 0, 0.5]], "relaxed_in": "r²SCAN+rVV10", "starting_structure": "a calculated one from the Alexandria database"}, "values": {"sites": {"Y1": {"Vzz_1e21_V_per_m2": 3.86, "asymmetry": 0.09}, "Y2": {"Vzz_1e21_V_per_m2": 1.92, "asymmetry": 0.0}, "Bi1": {"Vzz_1e21_V_per_m2": -6.37, "asymmetry": 0.0, "Vzz_axis": "along c (towards a neighbouring Y)", "isotope": "209Bi", "quadrupole_coupling_size_MHz": 65.0, "highest_NQR_line_MHz": 10.8}, "Bi2": {"Vzz_1e21_V_per_m2": 1.38, "asymmetry": 0.0, "Vzz_axis": "along c (towards a neighbouring Y)", "isotope": "209Bi", "quadrupole_coupling_size_MHz": 14.0, "highest_NQR_line_MHz": 2.34}, "Te": {"Vzz_1e21_V_per_m2": -0.16, "asymmetry": 0.0}}}, "ground_state": {"method": "r²SCAN+rVV10", "program": "dft", "energy_above_hull_meV_per_atom": 0, "magnetic_order": "none"}, "notes_on_the_results": {"notes": ["At Bi2, a coarser mesh of k-points changes the gradient by 14%.", "By Löwdin's projections, Bi1's p orbital along the axis of Vzz holds 1.33 electrons, and the two across it 1.33 each on average; Bi2's p orbital along the axis of Vzz holds 1.33 electrons, and the two across it 1.33 each on average. These counts move charge from anions to cations, so they compare only between sites with like neighbours, and to about 0.03 electron. In our tests an imbalance of under 0.2 electron followed the gradient poorly.", "At Y1, Y2 and Te, a coarser mesh of k-points may change the gradient by up to a quarter, or by 0.04 × 10²¹ V/m² where it is small."]}, "run_times": {"this_property": ["r²SCAN+rVV10 single point with electric field gradients, 2 runs (8 atoms, 800 eV cutoff): 24 s (800 k-points) and 42 s (1,600 k-points) on 16 vCPUs (AMD EPYC).", "r²SCAN+rVV10 single point (8 atoms, 392 k-points): 23 s on 4 vCPUs (AMD EPYC).", "Together these used 19 vCPU-minutes."]}}